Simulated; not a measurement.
{"formula": "LuAlO3", "space_group": "Imma", "property": "Seebeck coefficient against doping and temperature", "of": {"carriers": "holes"}, "method": {"name": "Boltzmann equation at a constant relaxation time, on r²SCAN's bands with spin–orbit coupling", "program": "The DFT code and BoltzTraP2 26.3.1", "known_error": "In our only tests with gaps over 1 eV in r²SCAN, on three oxides and TiCoSb, whose gaps reach 2.2 eV, it fell short of all 14 measured coefficients, typically by a third."}, "notes": ["r²SCAN puts lutetium's filled 4f level too high, which may make the holes too heavy. In our tests on 66 wide-gap oxides of Lu, their conductivity mass in r²SCAN was typically 1.5 times that on HSE06's bands, and in 20 it was over twice that.", "BoltzTraP2 interpolated the bands from 166 k-points that symmetry leaves distinct, and misses further points near the edges by about 1 meV.", "Each mass is that of one parabolic band with as many holes and the same conductivity or Seebeck coefficient.", "The values without an axis are for grains of all orientations side by side.", "While one sign of carrier conducts, the coefficient depends on how the relaxation time changes with energy, and not on its length. The second set of values has scattering in proportion to the density of states, which in doped crystals missed measurements by more, nearly always falling short, and sometimes had the wrong sign.", "Doping only moves the Fermi level in the static crystal's bands, which is crude at 10²¹ per cm³. Phonon drag and polarons are left out, and whether the crystal can be so doped or so heated isn't calculated.", "The remaining notes are on the crystal's structure and ground state.", "The gap in r²SCAN is typically 20 to 30% too narrow, by our tests."], "caution": "Some of these results are doubtful; see the notes after them.", "structure": {"cell": {"a": 5.167, "b": 7.413, "c": 5.179}, "sites": [["Lu", "4e", 0, 0.25, 0.48], ["Al", "4a", 0, 0, 0], ["O", "4e", 0, 0.25, 0.8997], ["O", "8g", 0.25, 0.0557, 0.25]], "relaxed_in": "r²SCAN", "starting_structure": "a guess, made by putting other elements into another crystal's structure, and relaxing or resizing it with learned potentials"}, "values": {"net_doping_per_cm3": [1e+18, 1e+19, 1e+20, 1e+21], "seebeck_coefficient_microvolt_per_K": {"300 K": [688, 490, 294, 110], "600 K": [768, 570, 372, 182], "900 K": [827, 628, 431, 239]}, "seebeck_coefficient_with_scattering_by_density_of_states_microvolt_per_K": {"300 K": [634, 437, 247, 86], "600 K": [720, 522, 325, 133], "900 K": [767, 568, 370, 175]}, "seebeck_coefficient_by_axis_microvolt_per_K": {"a": {"300 K": [676, 478, 283, 103], "600 K": [760, 562, 364, 176], "900 K": [820, 621, 424, 232]}, "b": {"300 K": [671, 474, 280, 117], "600 K": [807, 609, 414, 239], "900 K": [905, 707, 510, 322]}, "c": {"300 K": [716, 517, 317, 119], "600 K": [774, 575, 377, 180], "900 K": [818, 620, 422, 226]}}, "conductivity_over_relaxation_time_1e18_per_ohm_m_s": {"300 K": [0.013, 0.13, 1.3, 12], "600 K": [0.011, 0.11, 1.0, 9.5], "900 K": [0.0081, 0.081, 0.81, 7.5]}, "conductivity_over_relaxation_time_by_axis_1e18_per_ohm_m_s": {"a": {"300 K": [0.025, 0.25, 2.5, 20], "600 K": [0.019, 0.18, 1.8, 16], "900 K": [0.014, 0.14, 1.4, 13]}, "b": {"300 K": [0.0026, 0.026, 0.25, 2.0], "600 K": [0.0021, 0.021, 0.21, 2.1], "900 K": [0.0022, 0.022, 0.22, 2.2]}, "c": {"300 K": [0.012, 0.12, 1.2, 13], "600 K": [0.011, 0.11, 1.1, 10], "900 K": [0.0084, 0.084, 0.83, 7.8]}}, "fermi_level_below_the_valence_band_top_eV": {"300 K": [-0.14, -0.08, -0.02, 0.06], "600 K": [-0.35, -0.23, -0.11, 0.03], "900 K": [-0.58, -0.4, -0.22, -0.03]}, "conductivity_mass_in_electron_masses": {"300 K": [2.1, 2.1, 2.1, 2.4], "600 K": [2.7, 2.7, 2.7, 3.0], "900 K": [3.5, 3.5, 3.5, 3.7]}, "seebeck_mass_in_electron_masses": {"300 K": [4.5, 4.5, 4.5, 4.0], "600 K": [4.2, 4.2, 4.2, 4.1], "900 K": [4.4, 4.4, 4.4, 4.5]}, "highest_power_factor_over_relaxation_time_1e10_W_per_m_K2_s": {"300 K": 16, "600 K": 32, "900 K": 43}, "doping_at_that_power_factor_per_cm3": {"300 K": 5e+20, "600 K": 1e+21, "900 K": 1e+21}, "seebeck_coefficient_at_that_power_factor_microvolt_per_K": {"300 K": 168, "600 K": 182, "900 K": 239}, "gap_of_these_bands_eV": 5.2}, "ground_state": {"method": "r²SCAN", "program": "dft", "energy_above_hull_meV_per_atom": 57, "magnetic_order": "none"}, "notes_on_the_results": {"notes": ["The bands have a gap of 5.20 eV, against a gap of 5.21 eV without spin–orbit coupling.", "Within 0.3 eV of their top, the valence bands have maxima at Γ (one valley), at the zone-boundary point k = (0.5, 0, 0.5) (2 valleys, 0.21 eV lower), at a point near k = (0, 0.25, 0.13) (2 valleys, 0.22 eV lower) and at Γ (one valley, 0.26 eV lower). Here k is in the reciprocal axes of the conventional cell. Valleys with a barrier of under 15 meV between them count as one.", "The highest power factor is sought among the dopings of 10¹⁷ to 10²¹ per cm³ that give the coefficient the carriers' own sign, and leave the Fermi level within 0.5 eV of the gap. At 600 and 900 K it is still rising at one of those limits.", "The remaining notes are on the crystal's structure and ground state.", "Another structure of this formula, one from the Materials Project in space group Pnma, lies 50 meV per atom below the crystal."]}, "run_times": {"this_property": ["r²SCAN+SOC single point with band energies, 3 runs (10 atoms, 5×5×5 k-mesh): from 4 s (bands at 27 k-points) to 10 s (bands at 64 k-points) on 16 vCPUs (AMD EPYC), summing to 20 s.", "BoltzTraP2, band interpolation and Boltzmann transport (10 atoms, 10 bands, 166 irreducible k-points): 10 s on 4 vCPUs (AMD EPYC).", "BoltzTraP2, band interpolation and search for valleys (10 atoms, 10 bands, 166 irreducible k-points): 4 s on 4 vCPUs (AMD EPYC).", "Together these used 6.3 vCPU-minutes."]}}